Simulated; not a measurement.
{"formula": "K2Co(HPO3)2·2H2O", "space_group": "C2/m", "property": "surface energy and band edges", "of": {"face": "(1 0 0)", "termination": "H, with K at 1.21 Å beneath it as cut"}, "method": {"name": "r²SCAN+U (U = 2.3 eV on Co) on a slab, with HSE06 for the band edges that are marked so", "program": "dft", "known_error": "Magnets with a gap are untested, and on ten faces of other crystals ionisation energies were on average 0.8 eV too low in r²SCAN and 0.4 eV off in HSE06, and up to 1.7 and 1.1 too low. No slab in those tests had a U."}, "notes": ["The slab was started in the crystal's magnetic order, and no other was tried at the face.", "The band edges are the crystal's own, and leave out the face's states in the gap.", "The moments are sizes, for each element's outermost atoms, however deep those lie. Each is within a sphere whose radius is about 0.4 of its atom's shortest bond, so a change in that bond at the face changes the value by that alone.", "The cut isn't flat, but goes round some atoms.", "The cut breaks 10.3 K–O (2.72 Å) bonds per nm², besides 10.3 K–H (3.21 Å) contacts, for the two new faces together.", "In the slab's middle, the orbitals that have a U started from the crystal's own filling. Near its faces they went on from a thinner slab's, which had started from that too. The free atoms were slightly shaken. The outer ions' other fillings weren't searched, and one may lie lower.", "The slab is bare and stoichiometric. A learned potential (PET-OMat) chose its cut and starting positions, from which r²SCAN+U relaxed it, with its middle held. A reconstruction may have been missed.", "The remaining notes are on the crystal's structure and ground state.", "In our tests on oxides, the gap in r²SCAN with a U missed measured ones by 0.5 eV on average, and was about as often too wide as too narrow.", "r²SCAN+U can choose the wrong magnetic order, or give one to a crystal that really has none."], "caution": "Some of these results are doubtful; see the notes after them.", "structure": {"cell": {"a": 12.585, "b": 5.318, "c": 7.32, "beta": 115.88}, "sites": [["K", "4i", 0.3373, 0, 0.2134], ["Co", "2a", 0, 0, 0], ["H", "4i", 0.2301, 0, 0.6134], ["H", "8j", 0.0316, 0.1485, 0.3513], ["P", "4i", 0.3505, 0, 0.757], ["O", "4i", 0.0151, 0, 0.7157], ["O", "4i", 0.4223, 0, 0.6343], ["O", "8j", 0.1349, 0.2636, 0.1159]], "relaxed_in": "r²SCAN+U (U = 2.3 eV on Co)", "starting_structure": "a measured one from the Crystallography Open Database", "slab": {"atoms": 114, "thickness_A": 17.0, "surface_cell": {"a": 9.05, "b": 9.05, "gamma": 108.0}}}, "values": {"surface_energy_J_per_m2": 0.25, "ionisation_energy_eV": 4.91, "electron_affinity_eV": 1.1, "ionisation_energy_hse06_eV": 5.42, "electron_affinity_hse06_eV": 0.4, "gap_at_face_eV": 3.65, "filled_surface_states_above_valence_top_eV": 0.16, "tensile_surface_stress_averaged_over_directions_N_per_m": 0.2, "outer_atoms_move_out_from_slab_middle_A": {"H": 0.03}, "moment_within_spheres_of_topmost_atoms_μB": {"Co": 2.62}, "their_moment_within_spheres_in_the_crystal_μB": {"Co": 2.64}}, "ground_state": {"method": "r²SCAN+U", "program": "dft", "energy_above_hull_meV_per_atom": 45, "magnetic_order": "antiferromagnetic"}, "notes_on_the_results": {"notes": ["In HSE06 the crystal and the slab may have their open shells in different states, so its band edges are less sure.", "The remaining notes are on the crystal's structure and ground state.", "The lowest calculated mixture of competing phases rests on the fitted energy of Co, with which that metal's compounds are usually off by 0.1 eV for each of its atoms, and seldom by over 0.3. Alloys and other metal-rich compounds of Co are left out in r²SCAN+U, and one of them might lower the mixture."]}, "run_times": {"this_property": ["The learned potential PET-OMat, first guess at the structure, which DFT may not use (38 atoms): 10 s on 4 vCPUs (Intel Xeon).", "The learned potential PET-OMat, screening and relaxations of candidate slabs, 4 runs: from 4.8 min (at most 96 atoms, 1 face) to 21 min (at most 200 atoms, 8 faces) on 16 vCPUs (AMD EPYC), summing to 39 min.", "r²SCAN+U relaxation in a fixed cell, 9 runs (spin-polarised): from 56 s (38 atoms, 30 k-points, 6 steps) to 4.6 min (114 atoms, 4 k-points, cell with vacuum, 8 steps) on 16 vCPUs, summing to 21 min.", "r²SCAN+U single point, 12 runs (spin-polarised): from 12 s (38 atoms, 45 k-points) to 2.8 min (114 atoms, 6 k-points, cell with vacuum) on 16 vCPUs, summing to 13 min.", "r²SCAN+U single point with band energies, 5 runs (spin-polarised): from 8 s (38 atoms, 12 k-points, bands at 1 k-point) to 6.8 min (114 atoms, 9 k-points, bands at 14 k-points, cell with vacuum) on 16 vCPUs, summing to 14 min.", "HSE06 single point with band energies (38 atoms, 12 k-points, bands at 5 k-points, spin-polarised): 49 s on 16 vCPUs (Intel Xeon).", "HSE06 single point, 3 runs (76 atoms, 4 k-points, spin-polarised, cell with vacuum): 1.7 to 8.8 min each on 16 vCPUs, summing to 12 min.", "Together these used 27 vCPU-hours.", "These runs were for 3 cuts of its faces together."]}}